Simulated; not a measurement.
{"title": "The residual resistivity of CuAl (space group C2/m) with a long-range order of 0.50", "composition, at.%": {"Al": 50.0, "Cu": 50.0}, "the perfect crystal": "CuAl (space group C2/m), C2/m (12)", "series": ["The residual resistivity of CuAl (space group C2/m) as it loses its order", "The residual resistivity of aluminides with a long-range order of about 0.5"], "method": "The Kubo–Greenwood formula, summed by our own script on the levels and velocities of plane-wave PAW DFT in VASP 6.6.1, in r²SCAN, PBEsol and LDA, all on structures that PBEsol relaxed at 400 eV on 2×2×2 k-points. Each method has one self-consistent run on each cell, on 8 other inequivalent k-points, at 400 eV, with a Gaussian smearing of 0.1 eV and the PBE PAW datasets Al and Cu. The runs have no spin, and no moments were tried. A periodic cell conducts perfectly by itself, so each one's conductivity, as a mean over directions, was summed with an added scattering rate η of 0.1 to 0.5 eV (a Lorentzian's half width), and fitted to 1/(ρ + aη) + cη. The result is the cells' mean ρ, and the extrapolation is our own. The atoms are at rest, so it leaves out phonons, as well as grain boundaries, surfaces, spin–orbit coupling and localisation beyond the cell.", "structures found by": "Three supercells of different shapes each had 100 Al and 100 Cu sites. In each, 25 random atoms of each element swapped places. The long-range order is 1 less the shares of each element's sites that hold the other, so that 0 is random. Each cell was shaken and relaxed on the learned potential PET-MAD, and PBEsol then relaxed its atoms and its cell. The disorder is frozen in, and wasn't annealed. We didn't calculate whether the crystal would hold so much, or would hold it in this form, so a real film may instead have other defects, clusters or a second phase.", "our tests": "We compared about 680 of our results with about 3 defects for each 100 sites, in PBEsol, with the dilute limit by another method and program, which they needn't match exactly. In hosts with ample carriers, about 530 defects with no spin gave a median of 0.99 times that limit, with four fifths between 0.78 and 1.22 times, and all between 0.3 and 2.5. Another 70 weak scatterers, whose limit is under 5 µΩ·cm, gave 0.8 to 2.3 times, and 34 that were run with spin 0.2 to 1.9. In semimetals and other hosts with few carriers, 46 gave 0.1 to 3.3 times. That leaves out the cases that we call unresolved and ten whose guests lay in another place, and no larger amount was compared. The functionals share these errors, so their spread is no bound on them.", "lab check": "This method narrowly passed its lab check on crystals. r²SCAN (or PBEsol, for three with moments) was off by a factor of 1.32 on average, where our limit for passing is 1.35, against the measured residual resistivities of 21 crystals with 2 to 26% of vacancies or solutes. It gave 0.6 to 1.3 times the measured value, but 3.5 times for one nitride whose perfect crystal is unstable. It put in the right order all ten pairs that differ only in amount, and whose measured values differ by over 20%. None had interstitials or exchanged atoms, and none was of NiAl, TiN, Ru, Mo, Rh or Ir.", "doubts": ["Some of these results are doubtful; see the notes after them."], "results": {"r²SCAN": {"the residual resistivity, in µΩ·cm": 41.2, "the same from each cell alone, µΩ·cm": [44.5, 34.6, 44.5], "the same from η of 0.2 to 0.6 eV, µΩ·cm": 44.3, "the same for the perfect crystal, which should give zero, µΩ·cm": 1.0, "states at the Fermi level, per eV and atom": 0.24, "the perfect crystal's states there": 0.17, "energy over the perfect crystal, eV per atom": 0.129}, "PBEsol": {"the residual resistivity, in µΩ·cm": 38.3, "the same from each cell alone, µΩ·cm": [41.7, 32.6, 40.5], "the same from η of 0.2 to 0.6 eV, µΩ·cm": 41.1, "the same for the perfect crystal, which should give zero, µΩ·cm": 1.1, "states at the Fermi level, per eV and atom": 0.26, "the perfect crystal's states there": 0.19, "energy over the perfect crystal, eV per atom": 0.127}, "LDA": {"the residual resistivity, in µΩ·cm": 37.8, "the same from each cell alone, µΩ·cm": [41.2, 32.4, 39.9], "the same from η of 0.2 to 0.6 eV, µΩ·cm": 40.6, "the same for the perfect crystal, which should give zero, µΩ·cm": 1.1, "states at the Fermi level, per eV and atom": 0.26, "the perfect crystal's states there": 0.19, "energy over the perfect crystal, eV per atom": 0.133}}, "the methods' range, as % of their mean": 9, "each element's rough share of the states at the Fermi level within the atoms' spheres, in r²SCAN, %": {"Al": 27, "Cu": 73}, "the relaxed cells, in PBEsol": {"density, g/cm³": 5.4, "the perfect crystal's density, g/cm³": 5.52, "swelling over the perfect crystal with as many sites, % by volume (unsure by 0.5 points or more)": 2.2, "the largest principal strain of any cell against the perfect crystal, at equal volumes, % (unsure by up to 2 points)": 1.5, "rms move of the atoms from their sites, Å": 0.34, "shortest and typical distance from an atom of the first element to the nearest of the second, Å": {"Al–Al": [2.5, 2.66], "Al–Cu": [2.31, 2.44], "Cu–Cu": [2.36, 2.49]}}, "the first cell": {"vectors, Å": [[-1.87, 6.233, 11.229], [3.921, 12.369, -5.567], [-14.118, 2.069, -5.601]], "atoms, Å": [["Al", -7.98, 16.48, 2.88], ["Al", -10.15, 10.22, -8.53], ["Al", -4.07, 16.65, 2.94], ["Al", -9.68, 10.17, -5.58], ["Al", -4.1, 12.37, -2.52], ["Al", -8.15, 12.66, -2.93], ["Al", -0.3, 12.27, -2.49], ["Al", -8.14, 12.26, -5.59], ["Al", -5.95, 12.48, -4.25], ["Al", -9.86, 12.42, -0.95], ["Al", 1.61, 12.43, -4.27], ["Al", -7.87, 12.5, 2.8], ["Al", -12.03, 12.44, 2.75], ["Al", -9.51, 6.22, -5.47], ["Al", -5.86, 14.37, 2.67], ["Al", 1.89, 14.52, 3.23], ["Al", -3.32, 14.3, 3.93], ["Al", 1.16, 14.49, 0.06], ["Al", -10.44, 16.64, -4.32], ["Al", -4.18, 8.23, -2.56], ["Al", -8.05, 8.08, -3.0], ["Al", -0.12, 8.36, -2.51], ["Al", -7.37, 8.27, 0.03], ["Al", -7.94, 8.25, 2.88], ["Al", -11.99, 8.53, 2.56], ["Al", 1.96, 10.22, -2.76], ["Al", -2.18, 10.21, -3.12], ["Al", -8.24, 12.35, -8.23], ["Al", -10.82, 18.62, -0.07], ["Al", -8.2, 18.59, 1.26], ["Al", -2.21, 10.34, 2.88], ["Al", -5.7, 10.28, 2.84], ["Al", -12.25, 12.41, -2.41], ["Al", 1.04, 10.27, 0.1], ["Al", -10.51, 12.43, -4.36], ["Al", -7.38, 4.12, -0.41], ["Al", -2.8, 10.4, 5.72], ["Al", -9.98, 10.07, 5.8], ["Al", -0.24, 10.35, 6.87], ["Al", -10.26, 14.51, -2.6], ["Al", -0.06, 12.38, 2.64], ["Al", -6.06, 14.57, -2.29], ["Al", 0.6, 12.48, 5.57], ["Al", -6.75, 14.54, -5.98], ["Al", -4.24, 14.47, -4.28], ["Al", 1.75, 6.16, -2.57], ["Al", -1.83, 6.14, -2.89], ["Al", -10.01, 14.45, 3.16], ["Al", -1.59, 6.25, 0.12], ["Al", -10.71, 14.59, 0.31], ["Al", -7.93, 4.2, 2.86], ["Al", -8.09, 16.4, -2.95], ["Al", -4.17, 4.21, 2.84], ["Al", -7.32, 16.42, 0.01], ["Al", -4.39, 4.08, -0.12], ["Al", -9.85, 4.25, 1.1], ["Al", -2.27, 6.36, 3.01], ["Al", -12.1, 8.29, -2.38], ["Al", -12.61, 8.35, -5.4], ["Al", -5.93, 6.19, 0.23], ["Al", -5.77, 6.23, 8.37], ["Al", -5.91, 18.59, 2.75], ["Al", -1.98, 6.18, 8.61], ["Al", -3.46, 12.06, -5.37], ["Al", -2.48, 6.34, 5.74], ["Al", -9.92, 6.44, 5.42], ["Al", -7.66, 6.26, 6.67], ["Al", -10.23, 10.34, -2.65], ["Al", -0.08, 8.25, 2.61], ["Al", -5.87, 10.24, -2.72], ["Al", -13.39, 10.33, -0.05], ["Al", -6.48, 10.16, -5.48], ["Al", -8.05, 10.43, -1.38], ["Al", -3.64, 8.42, -5.36], ["Al", -14.2, 10.44, 3.03], ["Al", -3.88, 8.6, 8.13], ["Al", -10.1, 10.44, 3.06], ["Al", -1.54, 2.08, -0.11], ["Al", -8.23, 10.42, 1.27], ["Al", -1.96, 14.45, -2.69], ["Al", -12.64, 3.96, -5.44], ["Al", -1.99, 14.24, -5.66], ["Al", -14.13, 4.38, -1.56], ["Al", -0.15, 4.6, 2.58], ["Al", -6.16, 5.92, -2.56], ["Al", -13.32, 6.42, 0.12], ["Al", -8.59, 12.42, 5.57], ["Al", 0.0, 4.14, -0.14], ["Al", -11.97, 6.03, -3.93], ["Al", -4.19, 6.05, -4.27], ["Al", 0.04, 16.54, 2.76], ["Al", -10.14, 6.36, 2.7], ["Al", 0.49, 16.46, 5.62], ["Al", -4.08, 4.29, 5.6], ["Al", -8.34, 18.64, -1.42], ["Al", -9.76, 2.24, -3.01], ["Al", -10.04, 14.46, -8.64], ["Al", -6.23, 2.33, -2.85], ["Al", -9.49, 14.53, -5.65], ["Al", 2.15, 12.4, -1.19], ["Cu", -4.65, 16.54, -0.04], ["Cu", -12.11, 16.58, 0.15], ["Cu", -9.89, 16.63, 1.42], ["Cu", -4.23, 10.29, -6.94], ["Cu", -11.97, 10.36, -6.8], ["Cu", -2.25, 16.6, 1.33], ["Cu", -7.48, 12.45, 0.12], ["Cu", -0.59, 12.27, -5.78], ["Cu", -2.25, 12.35, -1.1], ["Cu", -4.15, 12.24, 2.92], ["Cu", -4.57, 12.41, 0.13], ["Cu", -12.13, 12.48, 0.17], ["Cu", -9.93, 12.46, 1.5], ["Cu", -6.13, 12.44, 4.42], ["Cu", -11.87, 6.2, -6.65], ["Cu", -2.27, 12.42, 1.39], ["Cu", -1.43, 14.52, 2.38], ["Cu", -6.01, 14.41, 0.2], ["Cu", -3.77, 14.53, 1.41], ["Cu", -0.25, 14.44, 4.43], ["Cu", -7.71, 14.47, 4.39], ["Cu", -2.51, 14.51, 6.17], ["Cu", -8.11, 8.25, -5.54], ["Cu", -5.92, 8.09, -4.19], ["Cu", -2.2, 8.29, -1.23], ["Cu", -9.74, 8.38, -1.23], ["Cu", -0.14, 14.43, 7.03], ["Cu", -4.06, 8.26, 2.99], ["Cu", -11.63, 8.28, 5.56], ["Cu", -4.6, 8.27, 0.04], ["Cu", -11.99, 8.37, 0.07], ["Cu", -9.8, 8.39, 1.32], ["Cu", -6.11, 8.33, 4.37], ["Cu", -13.85, 8.28, 4.25], ["Cu", -2.29, 8.29, 1.34], ["Cu", -1.51, 10.32, 0.18], ["Cu", -2.04, 10.18, -5.69], ["Cu", 0.06, 10.43, -4.2], ["Cu", -10.27, 12.43, -6.89], ["Cu", -3.8, 10.31, -1.23], ["Cu", -5.4, 10.34, 5.61], ["Cu", -6.04, 10.37, 0.04], ["Cu", -3.87, 10.32, 1.23], ["Cu", -0.21, 10.38, 4.35], ["Cu", -7.82, 10.41, 4.23], ["Cu", -4.14, 4.08, -2.74], ["Cu", -8.02, 4.27, -2.95], ["Cu", -1.96, 10.37, 8.55], ["Cu", -7.75, 10.42, 6.79], ["Cu", -2.16, 4.18, -1.31], ["Cu", -9.85, 4.25, -1.37], ["Cu", -0.07, 12.4, 0.09], ["Cu", -12.02, 14.53, -4.2], ["Cu", -8.28, 14.48, -1.23], ["Cu", -1.81, 12.38, 4.38], ["Cu", -3.99, 12.55, 5.68], ["Cu", -1.72, 12.37, 6.91], ["Cu", -10.31, 8.22, -6.89], ["Cu", -3.81, 6.18, -1.34], ["Cu", -8.3, 14.5, 1.33], ["Cu", -12.12, 4.23, 0.01], ["Cu", -2.22, 16.56, -1.21], ["Cu", -9.86, 16.56, -1.17], ["Cu", -2.21, 4.08, 1.31], ["Cu", -5.81, 6.3, 2.81], ["Cu", -5.39, 6.31, 5.56], ["Cu", -3.82, 6.18, 1.27], ["Cu", -0.2, 6.28, 4.37], ["Cu", -7.8, 6.22, 4.2], ["Cu", -10.37, 8.26, -4.18], ["Cu", -0.1, 18.57, 4.37], ["Cu", -5.94, 12.32, -6.82], ["Cu", -14.25, 8.36, 1.39], ["Cu", -0.08, 8.17, 0.06], ["Cu", -12.05, 10.41, -4.15], ["Cu", -1.75, 8.38, 4.41], ["Cu", -10.65, 10.39, 0.14], ["Cu", -3.96, 8.29, 5.6], ["Cu", -1.76, 8.33, 6.95], ["Cu", -12.16, 10.41, 4.37], ["Cu", -3.79, 2.01, -1.41], ["Cu", 1.76, 14.42, -2.63], ["Cu", -12.0, 3.67, -2.54], ["Cu", -1.5, 14.48, -0.04], ["Cu", -3.92, 2.02, 1.32], ["Cu", -3.84, 14.47, -1.12], ["Cu", -10.34, 4.2, -4.29], ["Cu", -9.89, 6.26, -2.81], ["Cu", -8.16, 6.28, -1.17], ["Cu", -1.85, 4.17, 4.32], ["Cu", -10.36, 18.57, -2.69], ["Cu", -10.6, 6.32, -0.12], ["Cu", -1.89, 4.16, 6.88], ["Cu", -1.81, 16.4, 4.31], ["Cu", -8.15, 6.19, 1.34], ["Cu", -8.3, 8.32, 5.51], ["Cu", 3.84, 12.37, -5.55], ["Cu", -7.97, 14.25, -9.89], ["Cu", -4.19, 14.28, -6.84], ["Cu", -6.12, 8.31, 6.96]]}, "notes_on_the_results": {"doubts": ["A relaxation stopped early, with forces of up to 0.20 eV/Å and pressures of up to 0.3 GPa."]}, "run_times": ["relaxations with the learned potential PET-MAD, and not DFT, 4 runs (200 atoms): 27 to 956 s each on 4 vCPUs (Intel Xeon).", "PBEsol relaxation, in VASP, 11 runs (200 atoms): 991 to 5,385 s each on 32 vCPUs (AMD EPYC, Intel Xeon).", "r²SCAN single point with optical matrix elements, in VASP, 6 runs (200 atoms): 2,414 to 4,234 s each on 32 vCPUs (AMD EPYC, Intel Xeon).", "PBEsol single point with optical matrix elements, in VASP, 6 runs (200 atoms): 1,355 to 2,760 s each on 32 vCPUs (AMD EPYC, Intel Xeon).", "LDA single point with optical matrix elements, in VASP, 6 runs (200 atoms): 1,709 to 2,407 s each on 32 vCPUs (AMD EPYC)."]}